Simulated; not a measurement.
{"formula": "YCu2", "space_group": "Imma", "property": "relaxed structure and ground state", "method": {"name": "PBE0", "program": "dft", "in_general": "The crystal is relaxed with density functional theory in a plane-wave PAW code, using PBE0, a hybrid functional with a quarter of exact exchange, with spin. DFT starts from a learned potential's guess (PET-MAD or PET-OMat) where that lies near the starting structure, and from the starting structure too where the guess goes far. A few collinear magnetic orders are tried wherever a moment survives, and the relaxation keeps the starting symmetry unless such an order lowers it. All this is at 0 K, for perfectly ordered crystals, without zero-point energy, spin–orbit coupling, a Hubbard U or long-range dispersion forces. Here r²SCAN relaxes each crystal first and searches its magnetic orders. PBE0 then relaxes it again on a coarser k-mesh, and its energy is corrected to the usual mesh by the change that r²SCAN shows between the two. In HSE06, where we tested it, that leaves an error of about 2 meV per atom in an insulator, and up to 20 in a metal. Where both functionals give a crystal no moments and a gap of over 0.15 eV, and r²SCAN shows that the coarser mesh displaces its structure, that is corrected in the same way."}, "notes": ["PBE0 began from r²SCAN's result, and ran on a coarser k-mesh. Its energy is corrected to the usual mesh by the change that r²SCAN shows between the two, which in a metal leaves it uncertain by 5 to 20 meV per atom."], "structure": {"cell": {"a": 4.31, "b": 6.869, "c": 7.379}, "sites": [["Y", "4e", 0, 0.25, 0.043], ["Cu", "8h", 0, 0.0511, 0.665]], "relaxed_in": "PBE0", "starting_structure": "a measured one from the Crystallography Open Database", "before_relaxation": {"space_group": "Imma", "cell": {"a": 4.308, "b": 6.891, "c": 7.303}, "sites": [["Y", "4e", 0, 0.25, 0.046], ["Cu", "8h", 0, 0.052, 0.662]]}}, "values": {"volume_Å3_per_atom": 18.2, "density_g_per_cm3": 6.57, "formation_energy_eV_per_atom": -0.219, "band_gap_eV": 0.0, "magnetic_order": "none"}, "measured": ["Measured at an unlisted temperature: a = 4.308 Å, b = 6.891 Å and c = 7.303 Å (Kejriwal and Ryba, Acta Crystallographica 16, 853, 1963; COD 2310298). The relaxed volume is 0.8% larger. In the measured cell, the relaxed fractional coordinates put every atom within 0.03 Å of its measured place."], "notes_on_the_results": {"notes": ["Relaxed YCu₂: space group Imma, 6 atoms in the primitive cell, 18.20 Å³ per atom, 6.57 g/cm³", "Neighbours: Y has 12 Cu at 2.98 to 3.12 Å and 2 Y at 3.49 Å. Cu has 4 Cu (2 at 2.49, 1 at 2.53 and 1 at 2.73 Å) and 6 Y at 2.98 to 3.12 Å.", "Formation energy: −0.219 eV per atom, from hcp Y (space group P6_3/mmc, ferromagnetic in the lowest state that our search found in PBE0, unlike the real metal) and fcc Cu (space group Fm-3m).", "Magnetism: no moments. No lower state with moments came from a search in r²SCAN.", "r²SCAN had relaxed the crystal to 17.65 Å³ per atom.", "Band gap (PBE0): none, so it is a metal."]}, "run_times": {"this_calculation": ["r²SCAN single point, 12 runs: from 8 s (6 atoms, 144 k-points) to 84 s (12 atoms, 160 k-points, spin-polarised, light settings) on 4 vCPUs, summing to 6.2 min.", "r²SCAN single point, 2 runs (12 atoms, 180 k-points, spin-polarised, light settings): 21 to 22 s each on 16 vCPUs (Intel Xeon).", "r²SCAN relaxation (6 atoms, 360 k-points, 7 steps): 85 s on 4 vCPUs (Intel Xeon).", "r²SCAN relaxation (6 atoms, 864 k-points, 6 steps): 63 s on 16 vCPUs (Intel Xeon).", "PBE0 relaxation (6 atoms, 144 k-points, 5 steps): 30 min on 16 vCPUs (Intel Xeon).", "Together these used 9.1 vCPU-hours."]}}